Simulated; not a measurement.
{"formula": "Ti4GaC2Bi", "space_group": "P-6m2", "property": "optical response and colour of a metal", "method": {"name": "r²SCAN", "program": "dft", "known_error": "In our tests on 21 metals, its reflectance near 633 nm missed the measured one by 4 percentage points in the median, but by 19 to 28 in copper, TiN and AuAl₂, and in an earlier test by 38 in VN."}, "notes": ["The spectrum is that of independent particles, without local fields or spin–orbit coupling. The free electrons' damping isn't calculated, but taken as 0.1 eV. The transitions between bands are smeared by 0.1 eV, and their lifetimes, which would smooth peaks and dips, are left out.", "A reflectance is a flat surface's at normal incidence, and the colour is that of its mirror reflection in daylight. They and ε are means over polarisations. The film is free-standing and has that mean ε, and the sunlight is AM1.5G. The sphere is far smaller than the wavelength, and a value for a range is a mean over photon energy. The dip is the lowest clear local minimum from 390 to 750 nm, and its place is only rough.", "The lowest plasmon is taken as the first energy at which ε₁ rises through zero with an ε₂ under 2, or under 5 if that zero is sharp. The strongest peak of energy loss can lie far higher. Over 8 eV ε₁ often grazes zero, so the plasmon can be many eV wide, and another zero could have counted. Its energy hasn't been tested against measurement."], "values": {"unscreened_plasma_energy_of_free_electrons_eV": 4.01, "least_unscreened_plasma_energy_over_polarisations_eV": 1.69, "polarisation_of_plasmon_and_onset": "across c", "lowest_plasmon_eV": 15.54, "interband_onset_eV": null, "reflectance_percent": {"450 nm": 42, "550 nm": 50, "633 nm": 55, "650 nm": 56}, "permittivity_at_633_nm": {"ε1": -1.4, "ε2": 19}, "dip_in_reflectance": {"wavelength_nm": 470, "reflectance_percent": 41}, "interband_ε2": {"0.5 eV": 68, "0.75 eV": 46, "1 eV": 32, "1.25 eV": 25, "1.5 eV": 23, "2 eV": 18, "3 eV": 14, "5 eV": 12}, "plasmonic_quality_−ε1/ε2_at_633_nm": 0.07, "colour_CIELAB": {"L*": 76, "a*": 3, "b*": 9, "C*": 9}, "sunlight_absorbed_by_an_opaque_piece_percent": 43, "daylight_through_a_10_nm_film_percent": 29, "width_of_hyperbolic_range_eV": 0.0, "absorption_of_a_small_sphere_in_water_um2_per_um3": {"400 to 700 nm": 15, "700 to 1350 nm": 5.4}, "mean_interband_ε2_from_800_to_2500_nm": 37}, "structure": {"cell": {"a": 3.179, "c": 13.48}, "sites": [["Ti", "2g", 0, 0, 0.3235], ["Ti", "2h", "1/3", "2/3", 0.1603], ["Ga", "1a", 0, 0, 0], ["C", "2i", "2/3", "1/3", 0.2433], ["Bi", "1d", "1/3", "2/3", 0.5]], "relaxed_in": "r²SCAN", "starting_structure": "a calculated one from the Open Quantum Materials Database"}, "ground_state": {"method": "r²SCAN", "program": "dft", "energy_above_hull_meV_per_atom": 66, "magnetic_order": "none"}, "notes_on_the_results": {"notes": ["The free electrons' plasma energy is 4.01 eV (4.8 across c and 1.7 along c). The plasmon is given for light polarised across c, where the crystal conducts best. That polarisation's ε₁ first rises through zero at 2.36 eV, but with an ε₂ of 14 that is too damped to count as a plasmon. The lowest zero that is sharp, or has little loss, is the plasmon at 15.54 eV.", "For light polarised across c, the ε₂ of the transitions between bands is already over 1 at 0.3 eV, the lowest energy that is looked at, so no onset is given. A clear window, in which it stays under 1 just above the plasmon, is looked for only where the plasmon lies under 5 eV.", "At 633 nm, by axis, ε is −4.5 + 18i across c and 4.8 + 21i along c. Depending on the polarisation, it reflects 57% across c and 51% along c, a contrast of 6 points.", "Between 0.5 and 5 eV, a small sphere of it in water absorbs with its most prominent peak at 2.47 eV, where its cross-section for each volume is 19 μm² per μm³ and ε is 0.98 + 9.6i for the polarisation that absorbs most. By 5 eV that cross-section has risen further, to 44. The sphere's plasmon needs ε₁ near −3.5 and a small ε₂.", "From 0.54 eV to 2.08 eV, ε₁ is negative for one polarisation and positive for another, and that is the widest of several such stretches. But to count as hyperbolic it has to be larger in size than ε₂ in both, and no such range is 0.05 eV wide. Within that stretch it comes nearest at 1.22 eV, where ε is −12 + 29i across c and 9.0 + 23i along c."]}, "run_times": {"this_property": ["r²SCAN single point with independent-particle optics (8 atoms, 784 k-points, 100 bands, k·p interpolation between the k-points): 1.7 min on 4 vCPUs (AMD EPYC)."]}}